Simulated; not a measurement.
{"formula": "BaMgIn2Al", "space_group": "I-4m2", "property": "electric field gradients and quadrupole couplings", "method": {"name": "r²SCAN", "program": "dft", "known_error": "In our tests on 74 crystals, 83 quadrupole couplings of various elements lay typically 10% from the measured ones, and within 25% four times in five, though small ones can be far off."}, "notes": ["The gradients are for atoms at rest. Vzz is the tensor's principal value of largest size. A coupling is the size of eQVzz/h, for the isotope's tabulated quadrupole moment Q (Stone, IAEA, INDC(NDS)-0833, 2021).", "Spin–orbit coupling is left out, which can move the gradients at and beside In. In our tests it moved some heavy elements' by next to nothing, and Bi's in Bi₂Se₃ by over half."], "caution": "Some of these results are doubtful; see the notes after them.", "structure": {"cell": {"a": 4.741, "c": 12.422}, "sites": [["Ba", "2a", 0, 0, 0], ["Mg", "2c", 0, 0.5, 0.25], ["In", "4e", 0, 0, 0.3827], ["Al", "2d", 0, 0.5, 0.75]], "relaxed_in": "r²SCAN", "starting_structure": "a calculated one from the Alexandria database"}, "values": {"sites": {"Ba": {"Vzz_1e21_V_per_m2": 4.08, "asymmetry": 0.0, "isotope": "137Ba", "quadrupole_coupling_size_MHz": 23.3, "highest_NQR_line_MHz": 11.6}, "Mg": {"Vzz_1e21_V_per_m2": -1.2, "asymmetry": 0.0, "isotope": "25Mg", "quadrupole_coupling_size_MHz": 5.8, "highest_NQR_line_MHz": 1.74}, "In": {"Vzz_1e21_V_per_m2": -3.12, "asymmetry": 0.31, "isotope": "115In", "quadrupole_coupling_size_MHz": 58.2, "highest_NQR_line_MHz": 9.63}, "Al": {"Vzz_1e21_V_per_m2": -0.96, "asymmetry": 0.0, "Vzz_axis": "along c", "isotope": "27Al", "quadrupole_coupling_size_MHz": 3.41, "highest_NQR_line_MHz": 1.02}}}, "ground_state": {"method": "r²SCAN", "program": "dft", "energy_above_hull_meV_per_atom": 17, "magnetic_order": "none"}, "notes_on_the_results": {"notes": ["By Löwdin's projections, Al's p orbital along the axis of Vzz holds 0.76 electrons, and the two across it 0.76 each on average. These counts move charge from anions to cations, so they compare only between sites with like neighbours, and to about 0.03 electron. In our tests an imbalance of under 0.2 electron followed the gradient poorly.", "At Ba, Mg and In, a coarser mesh of k-points may change the gradient by up to a quarter, or by 0.04 × 10²¹ V/m² where it is small."]}, "run_times": {"this_property": ["r²SCAN single point with electric field gradients (5 atoms, 3,087 k-points): 10 s on 16 vCPUs (AMD EPYC).", "r²SCAN single point with electric field gradients (5 atoms, 1,600 k-points): 24 s on 4 vCPUs (AMD EPYC).", "r²SCAN single point (5 atoms, 800 k-points): 19 s on 4 vCPUs (AMD EPYC).", "Together these used 5.5 vCPU-minutes."]}}